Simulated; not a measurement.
{"formula": "CsPuO2(CO3)", "space_group": "P6_3/mmc", "property": "altermagnetism and spin splitting", "method": {"name": "r²SCAN+U (U = 1 eV on Pu)", "program": "dft", "known_error": "Its classing of a given order agreed with a second analysis for all 137 antiferromagnets in our tests, so it is as sure as the calculated order and structure."}, "notes": ["These values belong to the calculated collinear order, which may well not be the real one, and another order would have others.", "The values leave out spin–orbit coupling.", "The remaining notes are on the crystal's structure and ground state.", "The moments on plutonium are the spins alone, without the orbital moment, which opposes the spin and is usually as large or larger. The real moments on plutonium, and their order, may be quite different, or they may vanish.", "With spin–orbit coupling a gap in r²SCAN+U is usually too narrow, so it needn't be nearer the real one than the gap without.", "r²SCAN+U can choose the wrong magnetic order, or give one to a crystal that really has none."], "structure": {"cell": {"a": 5.12, "c": 11.977}, "sites": [["Cs", "2a", 0, 0, 0], ["Pu", "2c", "1/3", "2/3", 0.25], ["C", "2d", "1/3", "2/3", 0.75], ["O", "4f", "1/3", "2/3", 0.0995], ["O", "6h", 0.8115, 0.623, 0.25]], "relaxed_in": "r²SCAN+U (U = 1 eV on Pu)", "starting_structure": "a calculated one, made by putting other elements into a structure from the Materials Project or the Crystallography Open Database and relaxing it with the learned potential PET-OMat"}, "values": {"is_altermagnet": false, "largest_spin_moment_within_a_sphere_μB": 2.45}, "ground_state": {"method": "r²SCAN+U", "program": "dft", "energy_above_hull_meV_per_atom": 0, "magnetic_order": "antiferromagnetic"}, "notes_on_the_results": {"notes": ["In the calculated order, spins are opposed in 2/3 of the Pu–Pu pairs at 5.12 Å and in 1/3 at 6.68 Å. The real crystal's pattern can be another.", "It isn't an altermagnet, since a translation takes one spin's atoms to the other's, which makes the two spins' bands the same at every k-point. None of the orders that were searched is one."]}}